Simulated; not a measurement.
{"material": "amorphous Si₉₂La₈ oxynitride with 65% N", "nominal_atomic_percent": {"La": 3.23, "N": 38.78, "O": 20.88, "Si": 37.11}, "how_its_cells_were_made": "The learned potential PET-MAD-S 1.6 cooled 6 melts of about 100 atoms (starting temperature 3500 to 4400 K) at 76 to 96 K/ps, with its pressure corrected to DFT's, to 45% of their starting temperature, and then to 300 K in a few ps. VASP, in r²SCAN+rVV10 without spin, then relaxed each glass's atoms and volume at 0 K. Springs kept the hot anions from pairing. So fast a quench leaves more disorder than a real glass has, and the composition may really crystallise or unmix.", "cell": "Number 2 of 6. One cell's values scatter about the glass's.", "atoms_in_the_cell": {"La": 3, "N": 39, "O": 22, "Si": 38}, "structure": {"method": "A learned potential's quench, last relaxed in r²SCAN+rVV10 by our DFT code.", "cubic_cell_side_angstrom": 10.847, "positions_angstrom": {"La": [[5.09, 4.55, 9.63], [6.28, 1.86, 2.66], [6.79, 7.63, 6.72]], "N": [[2.46, 1.25, 2.83], [6.88, 3.17, 0.47], [4.47, 3.32, 6.32], [0.15, 10.68, 2.66], [2.93, 6.03, 8.73], [4.63, 8.36, 1.08], [6.77, 2.85, 8.57], [5.08, 5.9, 7.26], [6.84, 9.67, 8.23], [3.48, 6.68, 3.03], [1.7, 4.29, 7.13], [4.72, 0.65, 7.28], [10.16, 5.41, 2.74], [2.43, 7.29, 6.6], [9.35, 8.38, 9.01], [4.21, 10.5, 9.45], [8.95, 1.49, 10.28], [7.76, 4.03, 2.95], [2.24, 10.59, 5.6], [3.5, 9.54, 3.31], [0.05, 3.4, 9.22], [9.42, 7.31, 0.8], [4.62, 8.54, 7.42], [9.64, 8.31, 3.43], [6.62, 0.76, 10.62], [0.26, 1.96, 6.6], [3.75, 5.75, 0.36], [8.26, 9.59, 0.03], [0.88, 5.43, 10.84], [2.28, 1.69, 7.87], [2.25, 2.53, 5.02], [1.31, 8.4, 4.47], [2.44, 10.29, 0.87], [9.76, 2.27, 3.95], [0.14, 6.35, 8.11], [9.8, 3.65, 0.89], [8.27, 0.69, 2.18], [5.58, 5.29, 4.5], [1.3, 8.15, 2.04]], "O": [[2.96, 5.12, 5.03], [1.33, 3.75, 2.39], [0.18, 9.55, 10.84], [9.75, 4.28, 5.25], [8.79, 2.39, 6.78], [4.76, 0.32, 1.39], [7.82, 6.64, 3.27], [7.27, 8.84, 4.92], [5.61, 5.74, 2.08], [0.69, 1.59, 0.54], [3.81, 3.74, 3.08], [9.32, 8.11, 6.27], [2.05, 7.86, 10.28], [7.08, 4.39, 6.43], [9.31, 10.56, 4.69], [7.16, 7.34, 9.79], [4.55, 0.98, 4.53], [9.06, 5.44, 9.56], [6.59, 1.94, 5.76], [4.22, 2.04, 9.94], [0.6, 9.03, 7.22], [7.65, 5.53, 0.79]], "Si": [[5.51, 4.74, 6.14], [8.13, 0.33, 0.51], [2.53, 8.05, 3.31], [8.11, 4.02, 1.19], [10.32, 2.42, 10.62], [7.35, 2.19, 9.97], [2.39, 2.87, 3.31], [0.27, 4.67, 1.49], [5.01, 1.67, 5.99], [7.3, 2.86, 7.0], [2.4, 6.26, 10.36], [9.41, 4.03, 3.65], [10.66, 5.17, 9.43], [2.84, 3.81, 5.96], [9.28, 6.91, 2.53], [9.56, 0.64, 3.3], [6.72, 5.46, 3.23], [9.69, 8.72, 10.69], [7.69, 8.94, 9.39], [8.84, 8.98, 4.82], [3.13, 0.14, 4.1], [4.97, 0.62, 10.62], [3.99, 5.27, 3.77], [3.86, 7.08, 7.56], [9.89, 2.64, 5.65], [1.75, 1.27, 6.2], [3.93, 9.73, 1.63], [8.34, 6.49, 10.57], [3.7, 1.1, 8.59], [1.74, 8.83, 6.05], [1.69, 5.99, 7.49], [0.31, 9.02, 3.17], [10.28, 7.95, 7.66], [5.17, 9.96, 8.09], [4.41, 6.79, 1.53], [0.98, 2.89, 7.89], [1.57, 8.9, 0.53], [1.39, 0.57, 1.65]]}}, "density": {"method": "The volume that VASP's r²SCAN+rVV10 gave after the learned potential's quench.", "known_error": "It was 4% from the measured density (root mean square) in 45 oxide glasses and dense films.", "g_per_cm3": 3.1}, "thermal_conductivity": {"method": "Calculated by the harmonic theory of Allen and Feldman, in r²SCAN+rVV10 without spin, by our plane-wave PAW DFT code. That relaxed the cell's atoms again at its volume, to 0.003 eV/Å, and found its force constants by perturbation theory, at 500 eV and Γ. They were interpolated to 4×4×4 wavevectors, with the long-ranged forces of the Born charges. A mode's diffusivity sums its couplings to the others by the heat flux, and we gave that sum's delta function a Gaussian's standard deviation of 1.7 meV, which is four spacings of the lower half of the modes. The modes have Bose–Einstein statistics, and the structure is frozen at every temperature. Anharmonicity, the long free paths of sound waves, any electrons' heat and a film's interfaces are left out.", "known_error": "It usually reads low, and it failed its check on films. For about 55 bulk oxide glasses at room temperature, it gave a median 0.8 of the measured value, and 0.65 to 1.1 for eight in ten. About a quarter of those were measured as diffusivities, which we multiplied by our own heat capacities. For 19 oxide and nitride films the median was 0.8 too, but that range was 0.5 to 1.6, and it predicted the changes between one laboratory's films no better than assuming none. In–Zn and In–Ga–Zn oxides read 0.45 to 0.75, and no oxide of Hf or Zr could be checked. Other temperatures are nearly unchecked, and the cold values can be much lower still, as Si₃N₄'s was at 100 K.", "at_300_k_w_per_m_k": 1.06, "along_x_y_and_z_at_300_k_w_per_m_k": [0.984, 1.12, 1.08], "by_temperature_w_per_m_k": {"100 K": 0.4, "150 K": 0.64, "200 K": 0.822, "250 K": 0.959, "300 K": 1.06, "400 K": 1.2, "500 K": 1.29, "600 K": 1.34}}, "dielectric_response": {"method": "Perturbation theory in r²SCAN+rVV10 by our DFT code, on a shifted 2×2×2 mesh, with the ions' part from the harmonic modes at Γ. One soft mode can dominate that part in a cell.", "known_error": "These weren't themselves checked against measurements. In 356 oxide cells both constants were a median 2% above those of a method in VASP, whose static constant erred by about 25% against measured oxides. That one was 1.6 to 1.8 times too high for five of nine films with much La or Zr, and only 0.4 to 0.6 of the four highest measured constants, those of Nb₂O₅, SrTa₂O₆, LaLuO₃ and a bismuth borate.", "electronic_dielectric_constant": 3.46, "static_dielectric_constant": 8.92, "mean_born_charges_e": {"La": 3.87, "N": -2.32, "O": -1.94, "Si": 3.2}}, "run_times": ["r²SCAN+rVV10 relaxation, perturbation theory with a field and Allen–Feldman sums in our DFT code (102 atoms): 388 s on 16 vCPUs (AMD EPYC)."]}